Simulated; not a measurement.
{"property": "XPS core-level shifts at a defect", "host": "diamond", "formula": "C", "space_group": "Fd-3m", "defect": "As on a site of C next to Be on a site of C", "symbol": "As_C–Be_C(-1)", "charge": -1, "series": ["Core-level shifts of As in diamond", "Core-level shifts of Be in diamond", "Core-level shifts of the host's atoms around a guest on a site of C next to Be on a site of C in diamond"], "method": "Every value is calculated by DFT, and not measured, in the plane-wave PAW program VASP 6.6.1. The cell has 216 sites, on a lattice from r²SCAN in our DFT code, with one mean-value k-point, a cutoff of 410 eV and the PAW files As_GW, Be_GW and C. The start is the lowest state of this charge in an earlier search of many sites, shapes and spins, in r²SCAN and HSE06. Its relaxation is in the meta-GGA r²SCAN, as a closed shell. That state's bonds, charges and core levels are used to choose at most three atoms, within 5.5 Å of the defect. On that structure, r²SCAN, the screened hybrid HSE06 and the GGA PBEsol give each one's binding energy as the difference of two total energies (ΔSCF), without and with a whole core hole. Its electron leaves the cell, the valence electrons relax, and the atoms and the other core electrons are held. The hole has no spin, and there is no spin–orbit coupling. Such an energy holds a constant of the PAW file, so only its shift is given, from a reference in the same supercell. Our own code aligns each cell with the perfect one by its far atoms' core levels, and takes out the potential of a charged defect's images, as Kumagai and Oba's point charges (Phys. Rev. B 89, 195205) in the crystal's calculated static permittivity. The warm-ups start from neutral atoms' density, which in a charged cell draws a harmless warning from VASP's mixer (BRMIX).", "definitions": "A positive shift is to a higher binding energy. It's that between two peaks of one sample, with one Fermi level, in the limit of few defects. A defect that moves the Fermi level also moves all the peaks together, which isn't counted. A charged defect's own potential is counted, with no screening by free carriers or by a nearby defect of the other sign. The initial-state part is from the Kohn–Sham core level in the ground state, and the screening part is the rest, which is negative where the electrons screen the hole better than at the reference. The final state is the one that an SCF with a closed shell reached, and there are no satellites, widths or intensities. Few atoms lie beside a dilute defect, so a shift doesn't show that its peak could be seen. A small v is a vacancy.", "lab_check": "This method missed its lab check, whose mark was a mean miss of 25%. On 36 shifts of a host's atom with one or two known bonds changed, r²SCAN's mean miss was 0.63 eV, or 56% of the measured shifts' mean size (59% in HSE06 and 52% in PBEsol). Of the 34 that were measured at 0.3 eV or more, it gave 33 the right sign and 1 almost no shift, but it gave the smaller shift of Si–H in silicon the wrong sign. All are lines of O, C, Si, Ge or As, so no metal's line was checked, and none was measured at a lone defect in a bulk crystal. They are of the same bond at a surface, at an interface or in a film, where its strain, screening and charge differ. Our shift was too large in 13 of the 14 where our defect was charged (mostly O–H), and too small in 15 of the 22 where it was neutral. On 6 shifts between two forms of a guest, mostly in heavily doped or implanted samples, r²SCAN's mean miss was 2.55 eV (89%), with every sign right. Most of that miss is from two shifts in SiO₂ between forms of opposite charge, which it made about 2.5 times too large.", "known_error": "In our tests in r²SCAN, a cell about twice as large moved 35 shifts at 16 charged defects by a mean 0.02 eV (1.5% of their mean size) and at most 0.08, and 12 shifts at 6 neutral ones by a mean 0.04 eV (6%) and at most 0.15, at a deep defect in silicon. A cutoff of 600 eV with harder PAW files for the light elements moved 20 shifts by a mean 0.01 eV (0.7%). Like atoms' core levels in the perfect cells differ by up to 0.04 eV, and mostly by under 0.01, so a shift of under 0.1 eV means little. Searching 61 defects again, with three times the random moves, found a lower state at 7 of their 183 stable charges (4%).", "notes": ["With one k-point, atoms that should be alike beside a deep defect in silicon can differ in their places and shifts, and the most shifted of them is the one given. This host has shown the same error.", "This PAW file for As freezes the shallow 3d shell that holds the hole, which can put its shifts off, above all beside O or F. ", "For Be 1s, r²SCAN's initial-state shifts are rough, and so are its screening parts. The whole shifts aren't affected."], "lines": [{"line": "As 3d", "atom": "As1", "which": "the defect's own As", "neighbours_in_r²SCAN": "3 C at 1.79 Å and 1 Be at 1.81 Å", "against": "the line of As_C(+1) in the same crystal", "shift_eV": {"r²SCAN": -3.6, "HSE06": -3.62, "PBEsol": -3.51}, "agreement_between_methods": "The three methods agree on the sign. They span 0.11 eV, or 3% of their mean size.", "parts_in_r²SCAN_eV": {"initial_state": -3.62, "screening": 0.02}, "alignment_and_images_included_in_r²SCAN_eV": -1.28, "reference_sites_in_r²SCAN": [{"neighbours": "4 C at 1.77 Å"}]}, {"line": "Be 1s", "atom": "Be2", "which": "the defect's own Be", "neighbours_in_r²SCAN": "3 C at 1.61 Å and 1 As at 1.81 Å", "against": "the line of Be_C(-2) in the same crystal", "shift_eV": {"r²SCAN": 1.62, "HSE06": 1.64, "PBEsol": 1.65}, "agreement_between_methods": "The three methods agree on the sign. They span 0.03 eV, or 2% of their mean size.", "parts_in_r²SCAN_eV": {"initial_state": 1.87, "screening": -0.25}, "alignment_and_images_included_in_r²SCAN_eV": 0.75, "reference_sites_in_r²SCAN": [{"neighbours": "4 C at 1.64 to 1.65 Å"}]}, {"line": "C 1s", "atom": "C4", "which": "the C whose bonds the defect changes most, or one of several such, which is on or near a site of its own, 1.6 Å from the nearest part of the defect", "neighbours_in_r²SCAN": "3 C at 1.50 to 1.52 Å and 1 Be at 1.61 Å", "against": "the line of C in the perfect crystal", "shift_eV": {"r²SCAN": -3.14, "HSE06": -3.21, "PBEsol": -3.04}, "agreement_between_methods": "The three methods agree on the sign. They span 0.17 eV, or 5% of their mean size.", "parts_in_r²SCAN_eV": {"initial_state": -3.17, "screening": 0.03}, "alignment_and_images_included_in_r²SCAN_eV": -0.53, "reference_sites_in_r²SCAN": [{"neighbours": "4 C at 1.54 Å"}]}], "structure_in_r²SCAN": {"shape": "One As lies on a 4-fold site of C, with 3 C at 1.79 Å and 1 Be at 1.81 Å. One Be lies 0.37 Å from a 4-fold site of C, with 3 C at 1.61 Å and 1 As at 1.81 Å. Those two atoms are 1.81 Å apart.", "largest_force_eV_per_Å": 0.03, "triplet_above_the_closed_shell_at_this_structure_and_k_point_eV": 3.78, "nearest_and_most_shifted_atoms": {"columns": "atom, x, y and z (Å from the defect's middle), and initial-state shift (eV; As 3d, Be 1s and C 1s) from its own site in the perfect crystal, or for one of the defect's own atoms from its reference", "rows": ["As1 -0.522 0.521 0.521 -3.62", "Be2 0.522 -0.521 -0.521 +1.87", "C3 -0.659 -1.294 -1.294 -3.17", "C4 1.294 -1.294 0.660 -3.17", "C5 1.294 0.660 -1.293 -3.17", "C6 -1.597 1.598 -0.417 -1.19", "C7 -1.597 -0.417 1.598 -1.19", "C8 0.418 1.597 1.598 -1.19", "C9 0.286 -2.120 -2.120 -1.02", "C10 2.120 -0.285 -2.120 -1.02", "C11 2.120 -2.120 -0.285 -1.02", "C12 2.116 1.489 -0.328 -0.96", "C13 0.328 -2.115 1.489 -0.96", "C14 2.116 -0.328 1.489 -0.96", "C15 -1.489 -0.327 -2.115 -0.96", "C16 0.328 1.489 -2.115 -0.96"]}, "references": {"As_C(+1)": "One As lies on a 4-fold site of C, with 4 C at 1.77 Å.", "Be_C(-2)": "One Be lies on a 4-fold site of C, with 4 C at 1.64 to 1.65 Å."}, "primitive_cell_Å": ["0.0000 1.7799 -1.7799", "-1.7799 -1.7799 0.0000", "0.0000 1.7799 1.7799"], "supercell_matrix": [[-3, 0, 3], [-3, 0, -3], [-3, -6, -3]], "nearest_image_Å": 10.7}, "run_times": ["r²SCAN relaxation in VASP, with core levels and a triplet's single point, 3 runs (216 atoms): 177 to 461 s each on 16 vCPUs (AMD EPYC, Intel Xeon).", "r²SCAN relaxation of the perfect cell in VASP, with core levels and Bader charges (216 atoms): 156 s on 16 vCPUs (AMD EPYC).", "r²SCAN single point in VASP, and its Bader charges in critic2 (216 atoms): 141 s on 16 vCPUs (AMD EPYC).", "r²SCAN single points without a core hole and with each, in VASP, from a semilocal warm-up, 4 runs (216 atoms): 105 to 453 s each on 16 vCPUs (AMD EPYC, Intel Xeon).", "HSE06 single point without a core hole, in VASP, from a semilocal warm-up, 4 runs (216 atoms): 272 to 424 s each on 16 vCPUs (AMD EPYC, Intel Xeon).", "HSE06 single point with a core hole, in VASP, from a semilocal warm-up, 6 runs (216 atoms): 294 to 581 s each on 16 vCPUs (AMD EPYC, Intel Xeon).", "PBEsol single points without a core hole and with each, in VASP, from a semilocal warm-up, 4 runs (216 atoms): 107 to 187 s each on 16 vCPUs (AMD EPYC, Intel Xeon).", "PBEsol single point without a core hole, in VASP, from a semilocal warm-up (216 atoms): 80 s on 16 vCPUs (AMD EPYC)."]}